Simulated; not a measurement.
{"formula": "Ca2Cu2In", "space_group": "Cmmm", "property": "relaxed structure and formation energy", "method": {"name": "r²SCAN", "program": "dft", "known_error": "On alloys and other crystals with few anions or none in our tests, it missed measured formation enthalpies by 0.05 eV per atom and volumes by 1.5% on average. Its competing phases and elements may have used any of our builds. Put on one zero, their energies agreed within 0.13 meV per atom in nine of ten, but about one magnetic run in fifty ended in another state."}, "notes": ["A learned potential took the relaxation's first steps, and DFT finished it. No distortion of lower symmetry was looked for, except any that an order of spins or orbitals brings, so the crystal may be unstable against one.", "The hull is built from a list of measured and predicted phases of these elements, in the same method. Most of those were relaxed by a learned potential and then loosely by DFT, which in a few left the potential's cell as it was.", "In our tests the cohesive energies of 22 transition metals missed by 0.4 eV per atom on average, and a compound carries its elements' errors in proportion.", "The states at the Fermi level are averaged over about 0.1 eV.", "The formation energy is relative to fcc Ca, fcc Cu and tetragonal In."], "values": {"formation_energy_eV_per_atom": -0.272, "energy_above_hull_meV_per_atom": 45, "cohesive_energy_eV_per_atom": 3.14, "band_gap_eV": 0.0, "states_at_fermi_level_per_eV_per_atom": 0.56, "unenhanced_sommerfeld_coefficient_mJ_per_K2_per_mol_of_atoms": 1.31, "density_g_per_cm3": 4.75, "volume_Å3_per_atom": 22.53, "magnetic_order": "none", "dimensions_of_bonding": 3, "is_polar": false, "nearest_neighbours_Å": {"Cu–Cu": 2.46, "Cu–In": 2.87, "Ca–Cu": 2.98}, "neighbours": {"Ca": "6 Cu (4 at 2.98 and 2 at 3.08 Å), 4 In at 3.38 Å and 1 Ca at 3.76 Å", "Cu": "2 Cu at 2.46 Å (111° apart), 1 In at 2.87 Å and 6 Ca (4 at 2.98 and 2 at 3.08 Å)", "In": "2 Cu at 2.87 Å (180° apart) and 8 Ca at 3.38 Å"}, "shortest_distances_of_other_pairs_Å": {"In–In": 3.9}, "lowest_mixture_of_other_formulas": [{"formula": "CaCu5", "space_group": "P6/mmm", "share_of_atoms": 0.48, "formation_energy_eV_per_atom": -0.115, "structure_is_from": "the Materials Project"}, {"formula": "Ca2In", "space_group": "Pnma", "share_of_atoms": 0.36, "formation_energy_eV_per_atom": -0.468, "structure_is_from": "the Materials Project"}, {"formula": "CaIn", "space_group": "I4/mmm", "share_of_atoms": 0.16, "formation_energy_eV_per_atom": -0.586, "structure_is_from": "the Materials Project"}], "energy_above_that_mixture_meV_per_atom": 45}, "structure": {"cell": {"a": 4.052, "b": 14.249, "c": 3.902}, "sites": [["Ca", "4i", 0, 0.1318, 0], ["Cu", "4j", 0, 0.2989, 0.5], ["In", "2c", 0.5, 0, 0.5]], "relaxed_in": "r²SCAN", "before_relaxation": {"source": "a calculated one from the Alexandria database", "space_group": "Cmmm", "cell": {"a": 4.077, "b": 14.44, "c": 3.923}, "sites": [["Ca", "4i", 0, 0.1321, 0], ["Cu", "4j", 0, 0.2997, 0.5], ["In", "2c", 0.5, 0, 0.5]]}}, "notes_on_the_results": {"notes": ["Another structure of this formula, one built by analogy with a form of Ca₂Cu₂Ga, in space group Immm, lies 22 meV per atom below the crystal. That structure has a formation energy of −0.295 eV per atom and 22.4 Å³ per atom, and is listed with 5 atoms in its primitive cell. On its own mesh of k-points, that structure's gap is zero in r²SCAN.", "No lower state came from starting with parallel spins."]}, "run_times": {"relaxation_and_ground_state": ["The learned potential PET-MAD, first guess at the structure, which DFT may not use (5 atoms): 15 s on 4 vCPUs (AMD EPYC).", "r²SCAN single point, 5 runs (5 atoms): from 8 s (270 k-points, light settings) to 17 s (792 k-points) on 4 vCPUs (Intel Xeon), summing to 62 s.", "r²SCAN relaxation (5 atoms, 336 k-points, 5 steps): 18 s on 4 vCPUs (Intel Xeon).", "r²SCAN relaxation (5 atoms, 792 k-points, 5 steps): 13 s on 16 vCPUs (Intel Xeon).", "r²SCAN single point with band energies (5 atoms, 400 k-points, bands at 330 k-points): 20 s on 4 vCPUs (Intel Xeon).", "Together these used 11 vCPU-minutes."]}}